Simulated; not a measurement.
{"formula": "BaLa2MgO5", "space_group": "Immm", "property": "large polarons", "method": {"name": "r²SCAN, by Fröhlich's model and Feynman's solution of it, from the band masses, the Born charges and the vibrations at Γ", "program": "dft", "known_error": "In our tests on six simple semiconductors and halides, the electrons' coupling lay within 20% of the value that follows from measurements in five (listed by Devreese, arXiv:cond-mat/0004497) and was half of it in CuCl (whose measured phonon we took from memory), and holes, edges of d or f bands and compounds of Pb, Bi or Po weren't tested."}, "notes": ["Masses are in electron masses, at the polar phonons' energy from each band edge, and α is the Fröhlich coupling. The model leaves out short-range forces, which can trap a carrier whatever its α.", "Here k is in the reciprocal vectors of the cell that is given.", "The remaining notes are on the crystal's structure and ground state.", "The gap in r²SCAN is typically 20 to 30% too narrow, by our tests."], "caution": "Some of these results are doubtful; see the notes after them.", "structure": {"cell": {"a": 3.89, "b": 6.054, "c": 11.904}, "sites": [["Ba", "2a", 0, 0, 0], ["La", "4j", 0.5, 0, 0.2959], ["Mg", "2c", 0.5, 0.5, 0], ["O", "2d", 0.5, 0, 0.5], ["O", "8l", 0, 0.241, 0.3584]], "relaxed_in": "r²SCAN", "starting_structure": "a calculated one, made by putting other elements into a structure from the Materials Project or the Crystallography Open Database and relaxing it with the learned potential PET-OMat"}, "values": {"electron_frohlich_coupling": null, "electron_polaron_binding_meV": null, "electron_polaron_mass_m_e": null, "hole_frohlich_coupling": null, "hole_polaron_binding_meV": null, "hole_polaron_mass_m_e": null, "mean_longitudinal_polar_phonon_meV": null}, "ground_state": {"method": "r²SCAN", "program": "dft", "energy_above_hull_meV_per_atom": 20, "magnetic_order": "none"}, "notes_on_the_results": {"notes": ["A polar vibration is so soft that the coupling depends on small errors in the forces. The lowest polar one lies at 15 cm⁻¹, and its kinetic energy is 73% Ba and 19% La. Adding (2.5 meV)² to the square of each vibration's energy changes the coupling by more than our limit of 8%.", "ε∞ is 4.21 and ε₀ is too large to be sure of, and 1/ε∞ − 1/ε₀, as a mean over directions, is 0.223. The longitudinal polar modes that screen most lie between 8 and 69 meV. One mean stands for them only roughly. Of all this, only ε∞ counts as a value.", "Electrons, at the zone-boundary point k = (0, 0, 1): the conductivity mass is 0.87, and α uses ⟨√m⟩² = 0.92. Summed over the polar modes, α is 4.33, and with a mean phonon of 41 meV the length √(ħ/2mω) is 10.1 Å. The polaron is bound by 189 meV, and its mass is 2.8. By direction and band, the masses run from about 0.56 to 1.7 or more, so one mass stands for them only roughly. None of these numbers for the electrons counts as a value, since they rest on that soft vibration.", "Holes, at a point near k = (0, 0.28, 0): the conductivity mass is 2.2, and α uses ⟨√m⟩² = 2.2. Summed over the polar modes, α is 6.69, and with a mean phonon of 41 meV the length √(ħ/2mω) is 6.4 Å. The polaron is bound by 317 meV, and its mass is 27. The polaron's binding and mass are unsure, since so strongly coupled a carrier may well trap itself and hop, which a large polaron's model doesn't describe. At 0.35 Å⁻¹ from this edge the band is still within 0.03 eV of it, where even the heaviest fitted mass would put it 0.16 eV away. So the band is flatter along that way than the model takes it to be, or has another valley there, and these carriers' values are rough. Another valley at a point near k = (0.4, 0, 0.15), 0.10 eV further from the gap, is left out. None of these numbers for the holes counts as a value, since they rest on that soft vibration.", "The lowest vibration at Γ, at 15 cm⁻¹, is too near zero to tell whether the crystal would distort."]}, "run_times": {"this_property": ["r²SCAN DFPT Γ-point phonons, permittivity and Born charges with their ground state (9 atoms, 64 k-points, further k-points of its own for the field's response): 15 s on 16 vCPUs (AMD EPYC).", "r²SCAN DFPT Γ-point phonons with their ground state (9 atoms, 240 k-points): 26 s on 16 vCPUs (AMD EPYC).", "r²SCAN single point with band energies, 6 runs (9 atoms, 64 k-points): from 6 s (bands at 1 k-point) to 14 s (bands at 99 k-points) on 4 vCPUs, summing to 53 s.", "Together these used 14 vCPU-minutes."]}}